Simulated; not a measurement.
{"formula": "Y3ZnIn2", "space_group": "P-3m1", "property": "orbital make-up of the electronic states", "method": {"name": "r²SCAN, with Löwdin's projections of the states", "program": "our DFT code", "known_error": "In our tests on 61 crystals, our DFT code and VASP agreed within 0.05 eV on a centre and 1 point on a share nine times in ten, but another choice of orbitals often changes a share by 10 to 60% of itself, and typically moves a centre by 0.1 eV, or by 0.3 for an early metal's d and 0.7 for a metal's p."}, "notes": ["Our DFT code projects the states on free atoms' orbitals, made orthogonal by Löwdin's method, and our own script averages over energy, so counts and shares are approximate.", "A shell's centre is the mean energy of the middle 80% of its filled states, over all its element's atoms, and its marks are the means around their 10% and 90% points. Its count includes its share of the bonds, so a formally empty shell has one too.", "In our tests against measurement (in arXiv:1505.05245 and arXiv:2007.11150), r²SCAN put the d states of Zn and Cd 1.6 to 3.2 eV too high.", "Energies are from the Fermi level, and states are counted down to −17 eV. A shell may have gaps between its marks, so its centre is a mean and needn't be a level. Weight in a distant band can pull a mark far out, and the centre too.", "Densities of states are of both spins, and are converged to about 5%, except beside narrow peaks and in dips. Those at the Fermi level are averaged over about 0.1 eV, so beside a steep edge they take in its tail.", "The rest of the states lies in shells that aren't named, such as most elements' outer s, or in no orbital, as between the atoms. Most metals' empty p shells aren't projected on, so their neighbours' counts and shares take in part of that weight.", "The d shell of Y is wide enough to take in part of the neighbours' states, so its weight in the filled states and at the Fermi level can be too high.", "These states are calculated without spin–orbit coupling, which would split In 5p."], "structure": {"cell": {"a": 5.227, "c": 12.823}, "sites": [["Y", "2c", 0, 0, 0.2445], ["Y", "2d", "1/3", "2/3", 0.0822], ["Y", "2d", "1/3", "2/3", 0.5885], ["Zn", "2d", "1/3", "2/3", 0.8346], ["In", "1a", 0, 0, 0], ["In", "1b", 0, 0, 0.5], ["In", "2d", "1/3", "2/3", 0.3295]], "relaxed_in": "r²SCAN", "starting_structure": "a calculated one from the Alexandria database"}, "values": {"filled_shells": {"Y 4d": {"electrons_per_atom": 2.2, "centre_eV": -1.86, "lower_mark_eV": -5.3, "upper_mark_eV": -0.2}, "Zn 3d": {"electrons_per_atom": 10.0, "centre_eV": -7.23, "lower_mark_eV": -7.3, "upper_mark_eV": -7.2}, "In 5s": {"electrons_per_atom": 1.2, "centre_eV": -5.9, "lower_mark_eV": -7.3, "upper_mark_eV": -3.5}, "In 5p": {"electrons_per_atom": 2.4, "centre_eV": -2.05, "lower_mark_eV": -4.9, "upper_mark_eV": -0.7}}, "states_at_the_fermi_level_per_eV_per_atom": 0.6, "mean_states_per_eV_per_atom_in_ranges_from_the_fermi_level": {"−1.5 to 0 eV": 0.6, "−0.3 to 0 eV": 0.66, "0 to 0.3 eV": 0.49, "0 to 1.5 eV": 0.87}, "shares_at_the_fermi_level_percent": {"Y 4d": 78, "In 5p": 10, "In 5s": 2, "the rest": 9}, "states_at_the_fermi_level_per_eV_per_atom_of_its_element": {"Y 4d": 0.94, "Zn 3d": 0.012, "In 5s": 0.035, "In 5p": 0.19}}, "ground_state": {"method": "r²SCAN", "program": "our DFT code", "energy_above_hull_meV_per_atom": 39, "magnetic_order": "none"}, "notes_on_the_results": {"notes": ["Within 1.5 eV of the Fermi level the density of states, per eV and atom and averaged over about 0.1 eV, is highest (1.55) at +1.10 eV. Within 1.5 eV of the Fermi level it is lowest (0.37) at +0.50 eV."]}, "run_times": {"this_property": ["Our DFT code, r²SCAN single point with density of states (12 atoms, 192 k-points, 1,125-point k-mesh for the density of states): 25 s on 16 vCPUs (AMD EPYC)."]}}